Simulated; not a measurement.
{"formula": "Pr(HF)(BF4)2F", "space_group": "P2_1/m", "property": "surface energy and band edges", "of": {"face": "(1 0 0)", "termination": "F (out of F3B), with F at 0.32 Å, B (out of FB) at 0.93 Å, 2 F at 1.77 Å, F (out of FB) at 1.95 Å, F2B (out of F3B) at 3.00 Å and Pr at 3.20 Å beneath it as cut"}, "method": {"name": "r²SCAN on a slab, with HSE06 for the band edges that are marked so", "program": "our DFT code", "known_error": "In our tests on ten faces, ionisation energies were on average 0.4 eV off in HSE06 and 0.8 in r²SCAN, and up to 1.1 and 1.7 too low (MgO), and seven faces' affinities 0.3 and 0.4 eV off on average, and up to 0.9 and 1.2; the surface energy is untested."}, "notes": ["The band edges are the crystal's own, and leave out the face's states in the gap.", "The cut isn't flat, but goes round some atoms.", "The cut breaks 7.7 Pr–F (2.52 Å) bonds per nm², for the two new faces together.", "The band edges leave out the 4f levels of Pr, which may really lie in the gap and set the ionisation energy or the affinity.", "The slab is bare and stoichiometric. A learned potential (PET-OMat) chose its cut and starting positions, from which r²SCAN relaxed it, with its middle held. A reconstruction may have been missed.", "The remaining notes are on the crystal's structure and ground state.", "Pr is calculated as trivalent, with its 4f electrons held in the core, so their moment and levels are left out. Its PAW file is pslibrary's, regenerated with an added f projector that was set by agreement with VASP.", "Pr's filled 4f level can really lie above the anions' bands, and narrow the gap greatly.", "The gap in r²SCAN is usually too narrow, unless a real 4f level lies inside it."], "caution": "Some of these results are doubtful; see the notes after them.", "structure": {"cell": {"a": 7.192, "b": 5.928, "c": 8.756, "beta": 112.88}, "sites": [["Pr", "2e", 0.2357, 0.25, 0.1582], ["B", "2e", 0.4219, 0.25, 0.8107], ["B", "2e", 0.739, 0.25, 0.5493], ["H", "2e", 0.9453, 0.25, 0.3636], ["F", "2a", 0, 0, 0], ["F", "2e", 0.2809, 0.25, 0.8868], ["F", "2e", 0.33, 0.25, 0.6428], ["F", "2e", 0.5757, 0.25, 0.3959], ["F", "2e", 0.9192, 0.25, 0.525], ["F", "2e", 0.9522, 0.25, 0.2561], ["F", "4f", 0.2695, 0.5575, 0.3605], ["F", "4f", 0.4527, 0.5573, 0.1322]], "relaxed_in": "r²SCAN", "starting_structure": "a calculated one from the Materials Project", "slab": {"atoms": 84, "thickness_A": 19.9, "surface_cell": {"a": 5.93, "b": 8.76, "gamma": 90.0}}}, "values": {"surface_energy_J_per_m2": 0.4, "ionisation_energy_eV": 11.38, "electron_affinity_eV": 2.86, "ionisation_energy_hse06_eV": 12.49, "electron_affinity_hse06_eV": 2.51, "gap_at_face_eV": 6.97, "filled_surface_states_above_valence_top_eV": 1.04, "empty_surface_states_below_conduction_bottom_eV": 0.51, "tensile_surface_stress_averaged_over_directions_N_per_m": 0.5, "outer_atoms_move_out_from_slab_middle_A": {"F": -0.38}}, "ground_state": {"method": "r²SCAN", "program": "our DFT code", "energy_above_hull_meV_per_atom": 0, "magnetic_order_without_4f_moments": "none"}, "notes_on_the_results": {"notes": ["The gap is wider than any in our tests, so the band edges may be off by more than in those."]}, "run_times": {"this_property": ["The learned potential PET-OMat, first guess at the structure, which DFT may not use (28 atoms): 9 s on 4 vCPUs (AMD EPYC).", "The learned potential PET-OMat, screening and relaxations of candidate slabs, 3 runs (at most 128 atoms): from 8.8 min (1 face) to 21 min (12 faces) on 16 vCPUs (AMD EPYC), summing to 38 min.", "Our DFT code, r²SCAN relaxation in a fixed cell, 8 runs (cell with vacuum): from 26 s (56 atoms, 9 k-points, 10 steps) to 2.2 min (84 atoms, 9 k-points, 7 steps) on 16 vCPUs, summing to 6.5 min.", "Our DFT code, r²SCAN single point, 12 runs (cell with vacuum): from 13 s (56 atoms, 6 k-points) to 68 s (56 atoms, 12 k-points) on 16 vCPUs, summing to 6.1 min.", "Our DFT code, r²SCAN single point, 3 runs (28 atoms): from 24 s (36 k-points) to 33 s (48 k-points) on 4 vCPUs (Intel Xeon), summing to 87 s.", "Our DFT code, r²SCAN single point with band energies, 4 runs (84 atoms, 12 k-points, bands at 22 k-points, cell with vacuum): 38 to 96 s each on 16 vCPUs, summing to 4.7 min.", "Our DFT code, r²SCAN single point with band energies (28 atoms, 24 k-points, bands at 1 k-point): 20 s on 4 vCPUs (Intel Xeon).", "Our DFT code, HSE06 single point with band energies (28 atoms, 24 k-points, bands at 1 k-point): 93 s on 16 vCPUs (Intel Xeon).", "Our DFT code, HSE06 single point, 4 runs (56 atoms, 6 k-points, cell with vacuum): 12 to 20 min each on 16 vCPUs (Intel Xeon), summing to 65 min.", "Together these used 33 vCPU-hours.", "These runs were for 4 cuts of its faces together."]}}